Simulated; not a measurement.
{"formula": "RbTl3F6", "space_group": "P2_1/c", "property": "Bader charges", "method": {"name": "r²SCAN, with Bader's analysis of the density", "program": "our DFT code", "known_error": "In our tests on over 100 crystals, our DFT code's and VASP's mean charges of an element differed by 0.01 e in the median, and by about 0.3 e at most, in perchlorates, where our DFT code's match a calculation with all the electrons."}, "notes": ["Sites are numbered by element in the order of the structure's list, and are given only where an element's atoms differ by 0.05 e or more.", "A Bader charge is not an oxidation state: in a salt it's usually smaller, and in an alloy it also counts how the atoms share the space.", "Our own script averages the atoms' charges, and gives any maximum of the density on a bond between two like atoms of a non-metal or metalloid to those atoms.", "The values leave out spin–orbit coupling.", "The remaining notes are on the crystal's structure and ground state.", "The gap of a halide in r²SCAN is typically 25 to 35% too narrow, by our tests."], "structure": {"cell": {"a": 6.243, "b": 7.052, "c": 11.158, "beta": 123.44}, "sites": [["Rb", "2a", 0, 0, 0], ["Tl", "2d", 0.5, 0, 0.5], ["Tl", "4e", 0.2199, 0.0453, 0.7317], ["F", "4e", 0.1797, 0.1509, 0.4859], ["F", "4e", 0.242, 0.7413, 0.9163], ["F", "4e", 0.3807, 0.0809, 0.283]], "relaxed_in": "r²SCAN", "starting_structure": "a calculated one from the Alexandria database"}, "values": {"mean_charges_e": {"Rb": 0.91, "Tl": 1.22, "F": -0.76}, "charges_of_unlike_sites_e": {"Tl1": 1.9, "Tl2": 0.88}, "mean_basin_volumes_Å3": {"Rb": 26.3, "Tl": 25.9, "F": 16.7}}, "ground_state": {"method": "r²SCAN", "program": "our DFT code", "energy_above_hull_meV_per_atom": 8, "magnetic_order": "none"}, "run_times": {"this_property": ["Our DFT code, r²SCAN single point with Bader charges (20 atoms, 96 k-points): 17 s on 16 vCPUs (Intel Xeon)."]}}